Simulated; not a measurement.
{"formula": "La2Ir2Ga", "space_group": "Immm", "property": "optical response and colour of a metal", "method": {"name": "r²SCAN", "program": "dft", "known_error": "In our tests on 21 metals, its reflectance near 633 nm missed the measured one by 4 percentage points in the median, but by 19 to 28 in copper, TiN and AuAl₂, and in an earlier test by 38 in VN."}, "notes": ["The spectrum is that of independent particles, without local fields or spin–orbit coupling. The free electrons' damping isn't calculated, but taken as 0.1 eV. The transitions between bands are smeared by 0.1 eV, and their lifetimes, which would smooth peaks and dips, are left out.", "A reflectance is a flat surface's at normal incidence, and the colour is that of its mirror reflection in daylight. They and ε are means over polarisations. The film is free-standing and has that mean ε, and the sunlight is AM1.5G. The sphere is far smaller than the wavelength, and a value for a range is a mean over photon energy. The dip is the lowest clear local minimum from 390 to 750 nm, and its place is only rough.", "r²SCAN misplaces the f levels of La, so the transitions from or to them are unreliable.", "The lowest plasmon is taken as the first energy at which ε₁ rises through zero with an ε₂ under 2, or under 5 if that zero is sharp. The strongest peak of energy loss can lie far higher. Over 8 eV ε₁ often grazes zero, so the plasmon can be many eV wide, and another zero could have counted. Its energy hasn't been tested against measurement."], "values": {"unscreened_plasma_energy_of_free_electrons_eV": 3.7, "least_unscreened_plasma_energy_over_polarisations_eV": 2.7, "polarisation_of_plasmon_and_onset": "along a", "lowest_plasmon_eV": 12.44, "interband_onset_eV": null, "reflectance_percent": {"450 nm": 48, "550 nm": 44, "633 nm": 47, "650 nm": 48}, "permittivity_at_633_nm": {"ε1": 2.7, "ε2": 14}, "dip_in_reflectance": {"wavelength_nm": 540, "reflectance_percent": 44}, "interband_ε2": {"0.5 eV": 55, "0.75 eV": 34, "1 eV": 32, "1.25 eV": 29, "1.5 eV": 20, "2 eV": 14, "3 eV": 17, "5 eV": 8.7}, "colour_CIELAB": {"L*": 73, "a*": 3, "b*": -3, "C*": 5}, "sunlight_absorbed_by_an_opaque_piece_percent": 45, "daylight_through_a_10_nm_film_percent": 30, "width_of_hyperbolic_range_eV": 0.0, "absorption_of_a_small_sphere_in_water_um2_per_um3": {"400 to 700 nm": 13, "700 to 1350 nm": 5.6}, "mean_interband_ε2_from_800_to_2500_nm": 32}, "structure": {"cell": {"a": 4.275, "b": 5.921, "c": 8.78}, "sites": [["La", "4i", 0, 0, 0.3039], ["Ir", "4g", 0, 0.2507, 0], ["Ga", "2b", 0, 0.5, 0.5]], "relaxed_in": "r²SCAN", "starting_structure": "a calculated one from the Alexandria database"}, "ground_state": {"method": "r²SCAN", "program": "dft", "energy_above_hull_meV_per_atom": 40, "magnetic_order": "none"}, "notes_on_the_results": {"notes": ["The free electrons' plasma energy is 3.70 eV (4.8 along a, 3.3 along b and 2.7 along c). The plasmon is given for light polarised along a, where the crystal conducts best. That polarisation's ε₁ first rises through zero at 2.20 eV, but with an ε₂ of 11 that is too damped to count as a plasmon. The lowest zero that is sharp, or has little loss, is the plasmon at 12.44 eV.", "Up to 8 eV, the mean ε₂ of the transitions between bands has a local peak of 17 at 3.2 eV. For light polarised along a, the ε₂ of the transitions between bands is already over 1 at 0.3 eV, the lowest energy that is looked at, so no onset is given. A clear window, in which it stays under 1 just above the plasmon, is looked for only where the plasmon lies under 5 eV.", "At 633 nm, by axis, ε is −4.2 + 12i along a, 6.4 + 19i along b and 5.8 + 12i along c. Depending on the polarisation, it reflects 54% along a, 48% along b and 39% along c, a contrast of 14 points by the unrounded values.", "The absorption of a small sphere of it in water has no strong, clear peak between 0.5 and 5 eV, but rises to 61 μm² per μm³ by 5 eV. The sphere's plasmon needs ε₁ near −3.5 and a small ε₂.", "From 0.70 eV to 2.19 eV, ε₁ is negative for one polarisation and positive for another, and that is the widest of several such stretches. But to count as hyperbolic it has to be larger in size than ε₂ in both, and no such range is 0.05 eV wide. Within that stretch it comes nearest at 1.90 eV, where ε is −5.6 + 12i along a, 6.2 + 19i along b and 5.2 + 12i along c.", "The remaining notes are on the crystal's structure and ground state.", "The crystal lies 40 meV per atom above another structure of this formula, one from Alexandria in space group C2/c."]}, "run_times": {"this_property": ["r²SCAN single point with independent-particle optics (5 atoms, 576 k-points, 288-point k-mesh for the optics, 102 bands, k·p interpolation between the k-points): 82 s on 4 vCPUs (AMD EPYC)."]}}